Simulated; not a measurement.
{"material": "amorphous Ta₄₀Si₃₉Hf₂₁ oxide", "family": "amorphous high-κ oxides", "design": {"base": "Hf", "second": "Si", "second_percent": 39, "third": "Ta", "third_percent": 40, "fourth": null, "fourth_percent": 0, "nitrogen": 0}, "nominal_atomic_percent": {"Hf": 6.56, "O": 68.75, "Si": 12.19, "Ta": 12.5}, "method": "One cell of this glass, which learned potentials quenched from the melt and DFT then relaxed. One cell's values scatter about the glass's. Springs kept the hot anions from pairing. So fast a quench leaves more disorder than a real glass has, and the composition may really crystallise or unmix. VASP then calculated the cells in r²SCAN+rVV10 at one k-point, without spin. A cell counts as relaxed if no force is over 0.15 eV/Å. A learned potential proposes how the ions follow a strain or a field, and directions in which it slides are pinned. That can leave one cell's modulus a fifth too high. The moduli are Voigt's averages, an upper bound. Neighbours are counted within 1.32 times the cation's usual distance to its three nearest anions, and their means are over the cations. The mean bond length averages each kind of bond's median. The formation energy is from the elements' crystals and molecules, whose runs had their own cutoff and k-meshes, with no correction. The electrons' responses are plain r²SCAN's. The spectrum is of independent electrons on a finer mesh, with the empty bands raised by HSE06's shift. Tauc's line is fitted where α is 30,000 to 200,000 per cm, and no gap is given where it ends well below the cells' lowest transitions. The index is at 633 nm, from ε∞ in a finite field, with that spectrum's dispersion.", "check_against_measurements": {"summary": "Against measurements on dense films and bulk glasses of oxides and oxynitrides, this method's mean error, and its root-mean-square error in a change, were: density 1% low and 5% (45 cases); Young's modulus 18% low and 21% (29 cases); index 1% high and 3% (34 cases); dielectric constant κ 3% low and 37% (76 cases); Tauc gap 13% low and 23% (31 cases, and 1 with no value). Over amorphous materials of all sorts, they were 1% high and 2% for 50 bond lengths, and 1% high and 13% for 53 coordination numbers. No formation energy or thermal conductivity was compared.", "properties": {"density": {"bar": "met", "least_change_taken_as_resolved": "12%"}, "Young's modulus": {"bar": "missed, with an error in a change of 21% (23% among films), against a bar of 11% and 64% for predicting no change", "least_change_taken_as_resolved": "26%"}, "refractive index": {"bar": "missed, with an error in a change of 4.1% among films, against a bar of 3.5% and 19% for predicting no change", "least_change_taken_as_resolved": "7%"}, "dielectric constant κ": {"bar": "missed, with an error in a change of 37% (45% among films), against a bar of 15% and 90% for predicting no change", "least_change_taken_as_resolved": "57%"}, "Tauc gap": {"bar": "missed, with an error in a change of 23%, against a bar of 9% and 39% for predicting no change", "least_change_taken_as_resolved": "26%"}, "mean bond length": {"bar": "missed, with an error in a change of 2.7% among films, against a bar of 2% and 22% for predicting no change", "least_change_taken_as_resolved": "4%"}, "mean coordination number": {"bar": "missed, with an error in a change of 13% (15% among films), against a bar of 10% and 69% for predicting no change", "least_change_taken_as_resolved": "17%"}}}, "atoms_in_the_cell": {"Hf": 7, "O": 68, "Si": 12, "Ta": 12}, "density_g_per_cm3": 5.565, "youngs_modulus_gpa": 81.041, "mean_coordination": 4.903, "mean_bond_length_angstrom": 1.863, "formation_energy_ev_per_atom": -3.136, "bulk_modulus_gpa": 58.787, "shear_modulus_gpa": 31.9, "failures": [], "structure_from_the_learned_potential": {"cubic_cell_side_angstrom": 11.299, "positions_angstrom": {"Hf": [[0.736, 8.27, 6.85], [6.066, 5.27, 3.921], [11.014, 2.326, 11.118], [10.646, 1.3, 5.105], [0.277, 4.453, 5.173], [3.055, 2.288, 4.859], [1.328, 9.906, 3.309]], "O": [[3.262, 7.879, 0.04], [3.33, 2.917, 6.759], [6.407, 10.811, 8.448], [1.45, 0.965, 0.06], [6.891, 2.723, 1.366], [6.383, 5.144, 5.82], [4.61, 3.425, 0.344], [1.402, 8.57, 4.878], [5.578, 5.013, 1.833], [4.031, 10.651, 7.405], [0.233, 3.975, 0.739], [10.182, 0.561, 0.877], [0.262, 2.603, 9.151], [6.999, 4.682, 10.899], [2.04, 5.061, 4.483], [7.282, 0.397, 11.169], [9.369, 2.491, 2.553], [5.494, 6.797, 10.463], [0.752, 3.94, 7.035], [4.351, 0.935, 9.925], [7.56, 0.435, 2.73], [2.663, 11.174, 2.749], [2.723, 2.597, 1.772], [0.051, 11.094, 4.124], [4.482, 0.658, 1.063], [3.153, 7.742, 8.742], [6.693, 8.489, 7.066], [10.866, 0.226, 9.625], [8.056, 7.165, 10.814], [5.343, 9.407, 10.73], [8.516, 6.584, 6.277], [7.262, 5.902, 8.689], [2.572, 0.511, 5.623], [10.011, 6.631, 1.151], [0.936, 6.57, 11.216], [2.835, 5.168, 8.328], [9.399, 7.485, 3.997], [1.464, 10.014, 7.316], [5.155, 10.258, 2.906], [4.35, 3.943, 3.835], [10.62, 4.795, 3.165], [6.726, 7.312, 3.732], [4.864, 9.027, 5.268], [4.287, 6.585, 4.042], [3.062, 8.465, 3.066], [4.877, 6.527, 7.299], [2.437, 6.946, 6.356], [2.449, 5.376, 1.713], [6.44, 11.246, 5.418], [10.826, 1.018, 7.03], [2.676, 3.02, 9.982], [8.267, 8.442, 1.819], [7.88, 4.552, 3.456], [9.82, 3.324, 4.969], [8.81, 0.69, 4.982], [7.838, 9.576, 4.159], [0.936, 6.905, 2.953], [1.066, 2.558, 4.607], [10.174, 8.659, 6.324], [9.088, 2.552, 11.116], [0.429, 9.624, 1.587], [1.277, 9.593, 10.334], [9.801, 9.051, 11.088], [1.893, 1.054, 8.137], [0.567, 7.447, 8.641], [5.377, 7.901, 1.579], [11.1, 6.388, 5.717], [4.458, 1.395, 3.737]], "Si": [[9.312, 3.819, 3.46], [6.132, 3.942, 0.706], [9.752, 7.303, 5.57], [7.65, 11.192, 4.258], [0.23, 1.102, 8.45], [9.077, 7.802, 0.571], [8.094, 8.195, 3.396], [4.223, 0.265, 2.628], [6.954, 6.158, 10.248], [4.842, 7.983, 0.066], [3.344, 6.565, 7.665], [2.528, 11.182, 7.094]], "Ta": [[0.358, 5.724, 1.526], [2.165, 3.419, 8.139], [3.16, 1.74, 11.294], [4.924, 8.448, 3.373], [8.312, 1.461, 1.223], [5.826, 11.105, 10.167], [6.764, 6.554, 7.025], [3.711, 4.141, 2.045], [2.34, 6.929, 4.268], [11.109, 10.383, 0.009], [5.686, 10.051, 6.64], [1.76, 7.822, 10.082]]}}, "structure_relaxed_by_dft": {"cubic_cell_side_angstrom": 11.308, "positions_angstrom": {"Hf": [[0.745, 8.274, 6.852], [6.062, 5.264, 3.934], [11.03, 2.325, 11.126], [10.673, 1.298, 5.097], [0.284, 4.455, 5.176], [3.061, 2.289, 4.853], [1.345, 9.894, 3.306]], "O": [[3.247, 7.909, 0.039], [3.334, 2.922, 6.749], [6.407, 10.808, 8.457], [1.451, 0.969, 0.07], [6.899, 2.726, 1.378], [6.39, 5.134, 5.827], [4.603, 3.424, 0.354], [1.412, 8.58, 4.893], [5.579, 5.013, 1.848], [4.034, 10.659, 7.41], [0.234, 3.974, 0.749], [10.171, 0.558, 0.875], [0.276, 2.623, 9.156], [6.983, 4.685, 10.914], [2.042, 5.055, 4.457], [7.283, 0.417, 11.17], [9.38, 2.5, 2.55], [5.474, 6.796, 10.477], [0.763, 3.966, 7.044], [4.335, 0.927, 9.927], [7.568, 0.437, 2.73], [2.679, 11.171, 2.751], [2.731, 2.598, 1.792], [0.082, 11.103, 4.12], [4.495, 0.66, 1.062], [3.148, 7.758, 8.743], [6.708, 8.495, 7.059], [10.875, 0.258, 9.641], [8.038, 7.165, 10.83], [5.346, 9.416, 10.76], [8.536, 6.584, 6.286], [7.25, 5.907, 8.697], [2.567, 0.517, 5.625], [10.003, 6.626, 1.155], [0.919, 6.6, 11.233], [2.856, 5.17, 8.352], [9.408, 7.496, 4.0], [1.466, 10.022, 7.33], [5.176, 10.261, 2.904], [4.356, 3.935, 3.856], [10.636, 4.808, 3.17], [6.732, 7.309, 3.75], [4.873, 9.038, 5.274], [4.293, 6.579, 4.041], [3.072, 8.478, 3.091], [4.881, 6.546, 7.29], [2.429, 6.93, 6.364], [2.429, 5.385, 1.702], [6.448, 11.264, 5.419], [10.855, 1.038, 7.027], [2.676, 3.026, 9.994], [8.263, 8.444, 1.821], [7.89, 4.566, 3.462], [9.837, 3.327, 4.97], [8.84, 0.67, 4.976], [7.834, 9.583, 4.153], [0.939, 6.937, 2.952], [1.065, 2.563, 4.613], [10.192, 8.666, 6.325], [9.103, 2.562, 11.122], [0.436, 9.651, 1.58], [1.27, 9.624, 10.318], [9.815, 9.037, 11.101], [1.904, 1.066, 8.14], [0.571, 7.433, 8.64], [5.369, 7.884, 1.589], [11.123, 6.395, 5.709], [4.477, 1.387, 3.747]], "Si": [[9.323, 3.829, 3.463], [6.128, 3.939, 0.718], [9.766, 7.308, 5.573], [7.659, 11.201, 4.259], [0.236, 1.12, 8.454], [9.07, 7.798, 0.572], [8.099, 8.197, 3.4], [4.24, 0.261, 2.629], [6.938, 6.16, 10.257], [4.835, 7.99, 0.076], [3.35, 6.568, 7.676], [2.531, 11.191, 7.098]], "Ta": [[0.354, 5.731, 1.532], [2.175, 3.418, 8.142], [3.169, 1.745, 11.306], [4.943, 8.455, 3.39], [8.323, 1.46, 1.218], [5.825, 11.114, 10.181], [6.774, 6.557, 7.024], [3.702, 4.158, 2.059], [2.345, 6.933, 4.278], [11.112, 10.39, 0.001], [5.704, 10.069, 6.656], [1.749, 7.84, 10.09]]}}, "run_times": ["melt and quench on the learned potential PET-MAD-S 1.6 (with VASP's single points, to correct its pressure), 5 runs (96 to 99 atoms): 6,826 to 10,394 s each on 4 vCPUs (AMD EPYC).", "r²SCAN+rVV10 relaxation in VASP, 6 runs (96 to 103 atoms): 428 to 1,414 s each on 16 vCPUs (AMD EPYC, Intel Xeon).", "r²SCAN response to a field in VASP, 4 runs (96 to 99 atoms): 1,934 to 4,274 s each on 16 vCPUs (AMD EPYC, Intel Xeon).", "r²SCAN response to a field in VASP (again, by damped steps, as the Born charges had missed their sum rule), 3 runs (96 to 99 atoms): 1,970 to 4,574 s each on 16 vCPUs (AMD EPYC, Intel Xeon).", "r²SCAN+rVV10 force constants in VASP, 4 runs (96 to 99 atoms): 623 to 1,559 s each on 16 vCPUs (AMD EPYC, Intel Xeon).", "r²SCAN+rVV10 elastic constants in VASP, 6 runs (96 to 103 atoms): 869 to 1,999 s each on 16 vCPUs (AMD EPYC).", "HSE06 levels in VASP, 4 runs (96 to 99 atoms): 191 to 237 s each on 16 vCPUs (AMD EPYC).", "r²SCAN optical spectrum in VASP, 4 runs (96 to 99 atoms): 539 to 787 s each on 16 vCPUs (AMD EPYC, Intel Xeon).", "melt and quench on the learned potential PET-MAD-S 1.6 (103 atoms): 5,336 s on 4 vCPUs (AMD EPYC)."]}